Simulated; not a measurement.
{"formula": "Ba2InSbSe5", "space_group": "Cmc2_1", "property": "point defect", "of": {"defect": "Ba vacancy", "site": ["Ba", "4a", 0, 0.1134, 0]}, "method": {"name": "HSE06 supercell at one k-point, with the atoms held where r²SCAN+rVV10 left them after a search in PBEsol, and corrected for its size", "program": "VASP 6.6.1, with our DFT code for the band gap and the permittivities, and pydefect 0.10.1 for the correction"}, "notes": ["At a charge of 0 or above, the vacancy's holes can bond the anions around it in many ways. So further starting structures brought those anions together, or moved one towards the empty site. The most promising new structures, if any, were also relaxed in r²SCAN+rVV10, and count where it finds them clearly lower. A still lower one isn't ruled out.", "Only the nearest neighbours are listed, so longer bonds may be left out.", "The remaining notes are on the crystal's structure and ground state.", "Without spin–orbit coupling, a narrow gap in r²SCAN+rVV10 of a compound of Sb, Te, Hg or Tl can be too wide as well as too narrow."], "caution": "Some of these results are doubtful; see the notes after them.", "structure": {"cell": {"a": 4.304, "b": 19.022, "c": 13.157}, "sites": [["Ba", "4a", 0, 0.1134, 0], ["Ba", "4a", 0, 0.1297, 0.3788], ["In", "4a", 0, 0.4393, 0.2418], ["Sb", "4a", 0, 0.218, 0.6658], ["Se", "4a", 0, 0.0439, 0.6306], ["Se", "4a", 0, 0.2836, 0.0252], ["Se", "4a", 0, 0.3104, 0.3213], ["Se", "4a", 0, 0.3545, 0.687], ["Se", "4a", 0, 0.4963, 0.9121]], "relaxed_in": "r²SCAN+rVV10", "starting_structure": "a measured one from the Crystallography Open Database"}, "values": {"host_band_gap_eV": 1.48, "stable_charges": null, "transition_levels": [{"charges": "+2/-2", "above_valence_band_eV": null, "below_conduction_band_eV": null}]}, "ground_state": {"method": "r²SCAN+rVV10", "program": "our DFT code", "energy_above_hull_meV_per_atom": 0, "magnetic_order": "none"}, "notes_on_the_results": {"notes": ["By its imaginary polar vibration the perfect crystal would distort at 0 K, and these numbers are for the undistorted form.", "Charges from +2 to −2 were calculated, in a supercell of 54 atoms whose images lie 11.5 Å apart. There, at one mean-value k-point, away from Γ, VASP relaxed 36 defect structures with PBEsol, and then, with r²SCAN+rVV10, the best at each charge that the defect held. A relaxation stops, often at its first step in the second functional, once it is predicted to gain under 4 meV more in the first or 8 meV in the second, and that gain is counted. One that runs out of steps may have up to 50 meV left. The size correction (after Kumagai and Oba) uses a static permittivity taken as 15 to over 200 by axis. In our DFT code's perturbation theory with r²SCAN a polar vibration is imaginary, at 38i cm⁻¹, so the crystal has no static permittivity of its own, and that vibration is taken as real and very soft. Of two sites it is on the one that is lowest at a charge of −2, by 0.01 eV in PBEsol. Its other charges were started only there, and on another site its levels may differ.", "VASP then ran HSE06 on four of the defect's structures and on the perfect cell, with the atoms held. Those are the states that were stable in r²SCAN or might become so, and the hybrid hasn't tested any other charge. The valence-band top is the perfect cell's highest level, moved by r²SCAN's step from its k-point to the true top, and the gap of 1.5 eV is HSE06's by our DFT code. These values leave out spin–orbit coupling, which narrows the ground state's gap by 0.03 eV.", "As the Fermi level rises through the gap, the defect's charge seems to go from +2 to −2. (+2/−2) isn't settled: at a charge of −1, the search for a trapped hole found only one that has at most a quarter of its orbital on any one atom, and whose depth this method can't give. Whatever that state's energy, the charges 0 and −2 cross 0.35 eV above the valence-band top and 1.12 eV below the conduction-band bottom. The charge of +2 may not be stable at all, since the state at a charge of −1 may lie lower.", "Counting from the valence-band top, the study from r²SCAN+rVV10's energies, in the same gap, has (+2/−2) unsettled at 0.26 eV. Not all of that study's levels are settled.", "At a charge of −2, its 8 nearest Se (at first 3.25 to 3.50 Å away) move by up to 0.2 Å outwards and 0.2 Å inwards. At a charge of +2, one Se atom nearby moves 2.2 Å towards the site, and then has 2 Se at 2.43 Å.", "These further numbers aren't settled. By HSE06's own states, at +2, +1, 0 and −2, (+2/−2) lies 0.38 eV above the valence-band top."], "on_the_method": {"known_error": "This sort of defect wasn't checked systematically, but donors' levels deeper than 0.1 eV were 0.3 eV from measured ones on average, and anion vacancies' 0.5 eV."}}, "run_times": {"this_property": ["Our DFT code, r²SCAN single point, 2 runs (18 atoms): 50 s (20 k-points) and 2.4 min (80 k-points) on 4 vCPUs (Intel Xeon).", "Our DFT code, r²SCAN single point with band energies, 2 runs (18 atoms, 20 k-points): 12 s (bands at 21 k-points) and 18 s (bands at 49 k-points) on 16 vCPUs (AMD EPYC).", "Our DFT code, r²SCAN single point with band energies (18 atoms, 20 k-points, bands at 17 k-points): 2.0 min on 4 vCPUs (Intel Xeon).", "Our DFT code, HSE06 single point with band energies (18 atoms, 40 k-points, bands at 2 k-points): 6.8 min on 32 vCPUs (AMD EPYC).", "Our DFT code, r²SCAN single point with band energies (18 atoms, 60 k-points, bands at 4 k-points): 43 s on 4 vCPUs (AMD EPYC).", "Our DFT code, r²SCAN DFPT Γ-point phonons, permittivity and Born charges with their ground state (18 atoms, 40 k-points, further k-points of its own for the field's response): 3.2 min on 16 vCPUs (AMD EPYC).", "Our DFT code, r²SCAN DFPT Γ-point phonons with their ground state (18 atoms, 120 k-points): 3.2 min on 16 vCPUs (AMD EPYC).", "pydefect, finite-size charge corrections, 29 runs: 2 to 6 s each on 4 vCPUs, summing to 1.7 min.", "Its runs, timed or not, include those on the perfect crystal, and the semilocal search for the defect's structures."]}}